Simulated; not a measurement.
{"formula": "HgNpGe2O8", "space_group": "C2/m", "property": "effective masses", "method": {"name": "r²SCAN without spin–orbit coupling or phonons, as the bare bands' conductivity masses, averaged over each edge's carriers at 300 K", "program": "The DFT code and BoltzTraP2 26.3.1"}, "notes": ["A carrier's mass is the harmonic mean over directions.", "The distance to the next band is the least at one k-point, among the states within 0.1 eV of the edge.", "The masses are averaged over magnetic domains.", "The moments are held in their order, which a real crystal may have lost at 300 K. Another order, even of nearly the same energy, can halve or double a heavy mass.", "Values are capped at 50 mₑ. A heavier mass is only rough, and the interpolation's noise can make it far too light.", "In reality an actinide's 5f bands are much changed by spin–orbit coupling and by correlation, which are left out, so the figures for any edge that is made of them are only a rough guide.", "The remaining notes are on the crystal's structure and ground state.", "A partly filled 5f shell has several states in r²SCAN, and a calculation can end in one that is up to 0.1 eV per atom above the lowest, with another gap and another ranking of the magnetic orders.", "The ground state's moments on neptunium are the spins alone, without the orbital moments that spin–orbit coupling brings. The real moments on neptunium, and their order, may be quite different, or they may vanish.", "r²SCAN puts the filled 5f levels of neptunium too high and the empty ones too low, so the real gap may be much wider than r²SCAN's, as it was by 1.5 to 2 eV in our tests of three dioxides.", "With spin–orbit coupling a gap in r²SCAN is usually too narrow, so it needn't be nearer the real one than the gap without.", "r²SCAN can choose the wrong magnetic order, or give one to a crystal that really has none."], "caution": "Some of these results are doubtful; see the notes after them.", "structure": {"cell": {"a": 8.972, "b": 5.765, "c": 7.879, "beta": 100.2}, "sites": [["Hg", "2a", 0, 0, 0], ["Np", "2c", 0, 0, 0.5], ["Ge", "4i", 0.3219, 0, 0.277], ["O", "4i", 0.2106, 0, 0.4412], ["O", "4i", 0.2245, 0, 0.0688], ["O", "8j", 0.0598, 0.2541, 0.6871]], "relaxed_in": "r²SCAN", "starting_structure": "a calculated one from the Alexandria database"}, "values": {"electron_mass_mₑ": 12, "electron_masses_by_direction_mₑ": {"along b": 6.6, "along a": 10, "normal to the ab plane": "over 50"}, "electron_density_of_states_mass_mₑ": 13, "effective_density_of_conduction_states_at_300_K_per_cm3": 1.2e+21, "distance_to_the_next_conduction_band_of_its_spin_eV": 0.05, "hole_mass_mₑ": 3.8, "hole_masses_by_direction_mₑ": {"along b": 2.5, "at 2° from a": 3.0, "at 2° from the normal to the ab plane": 18}, "hole_density_of_states_mass_mₑ": 4.0, "effective_density_of_valence_states_at_300_K_per_cm3": 2e+20, "distance_to_the_next_valence_band_of_its_spin_eV": 0.12}, "ground_state": {"method": "r²SCAN", "program": "dft", "energy_above_hull_meV_per_atom": 99, "magnetic_order": "antiferromagnetic"}, "notes_on_the_results": {"notes": ["Electrons: 6.64 mₑ along b, 10.1 along a and 280 normal to the ab plane, with a harmonic mean of 11.9. Their density-of-states mass, with all bands and valleys, is 13.1 mₑ. At the edge's own wavevector, the next band of its spin lies 0.16 eV higher. Among the states within 0.1 eV of the edge, that vertical distance falls to about 0.05 eV.", "The gap of these bands, 1.78 eV, is well under HSE06's, 2.99, so their edges may be other states than the real ones, or have other shapes.", "The magnetic cell is twice as large as the crystal's primitive cell. That folds the bands, so the next band can be the same one, brought from another wavevector."], "on_the_method": {"known_error": "We have no test on magnets or on bands as narrow as its electrons' and holes', whose masses depend strongly on the functional, and whose real carriers often hop as small polarons."}}, "run_times": {"this_property": ["r²SCAN single point with band energies, 5 runs (24 atoms, 120 k-points, spin-polarised): from 1.8 min (bands at 124 k-points) to 4.0 min (bands at 320 k-points) on 16 vCPUs, summing to 13 min.", "BoltzTraP2, band interpolation and Boltzmann transport (24 atoms, 20 bands, 475 irreducible k-points): 18 s on 4 vCPUs (Intel Xeon).", "Together these used 3.6 vCPU-hours."]}}